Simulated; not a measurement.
{"material": "TiAl(101) on HfO₂(101) (tetragonal zirconia structure)", "family": "metal films on oxides and halides", "design": {"metal": "TiAl(101)", "substrate": "t-HfO2(101)"}, "interface": "TiAl(101) on HfO₂(101) (tetragonal zirconia structure)", "metal_structure": "L1₀", "model": "A clean film on a clean face, at 0 K. It is strained to a common cell with at least six of its atoms to a layer, and never to a smaller one or a multiple of that, even where the two lattices match, so it usually meets the face at many different sites. The work of adhesion is the work to part them, or twice the metal's surface energy if that is less. The contact angle follows from it by the Young–Dupré equation.", "method": "r²SCAN+rVV10 with PAW at 450 eV, in the DFT code. The learned potential PET-MAD searched for the face's reconstruction and the film's placing, and DFT relaxed the lowest that it found, with the ceramic's lower half held and the film's outer layers rigid. There is no dipole correction. Each material's crystal and surface energy, and an insulator's band edges, were calculated once beforehand, and aren't among this design's timed runs.", "check_against_measurements": {"summary": "The work of adhesion was compared with published wetting, mostly read at second hand (Harding 1970, Ogino 1973, Li 1992, Gladkikh 2015, and others). Nearly all is of liquid drops, whose works were divided by 0.78, the median ratio of the liquids' measured tensions to the calculated surface energies. On 46 pairs, changes were 0.73 J/m² off, against 0.84 for predicting none, but changes of substrate alone were no better than predicting none, and Fe, Co and Ni on silica came out about 1 J/m² too low. So the least change is supported only for a change of metal. A single contact angle, fitted to all pairs, does better, at 0.60. Pairs that reacted in the laboratory were left out, though some are allowed here, such as Ti on MgO. The angle was not scored, and the height and the barrier are unchecked. Three pairs that were found later, on Y₂O₃ and BaTiO₃, were missed by 0.4 to 0.6 J/m², and leave those figures nearly as they are. Only 16 of the listed crystals were compared, so the rest are unchecked, as are films of Sb, Bi and compounds.", "properties": {"work of adhesion": {"bar": "missed, with an error in a change of 0.73 J/m² where at most 0.45 was allowed, and 73% of signs right where 80% were needed", "least_change_taken_as_resolved": "0.8 J/m²"}}, "failed": {"a work of adhesion's change between two substrates": "an error in a change of 0.68 J/m², against a bar of 0.45 and 0.60 for predicting no change"}}, "known_limit": "The work to part is the strained film's, while the metal's surface energy is the unstrained one. The contact angle, the cap on the work of adhesion and any interface energy therefore mix the two, and may be biased where the strain changes the film's area by over 5%, as it does in this cell. The size of that bias wasn't calculated.", "warnings": ["The film is perfectly ordered, and none of its elements is let gather at a face. Its contact angle is only formal."], "work_of_adhesion_J_per_m2": 1.62, "work_to_part_J_per_m2": 1.62, "work_to_part_before_sides_relax_J_per_m2": 3.08, "work_to_part_by_PET_MAD_J_per_m2": 1.23, "contact_angle_degrees": 102, "metal_surface_energy_J_per_m2": 2.05, "ceramic_surface_energy_mean_of_both_faces_J_per_m2": 1.57, "first_layer_above_highest_ceramic_atom_angstrom": 1.17, "first_layer_to_nearest_ceramic_atom": {"Al–O": {"least_angstrom": 1.92, "mean_angstrom": 2.78}, "Al–Hf": {"least_angstrom": 3.03, "mean_angstrom": 3.24}, "Ti–O": {"least_angstrom": 2.02, "mean_angstrom": 2.12}, "Ti–Hf": {"least_angstrom": 2.95, "mean_angstrom": 3.16}}, "in_the_top_angstrom_of_a_cell_of_the_bare_face": "2 O and 2 Hf", "area_angstrom2": 89.7, "film_principal_strains": [-0.0327, -0.0428], "angle_as_laid_between_film_shortest_in_plane_bond_and_face_shortest_repeat_degrees": 19.4, "k_mesh": [4, 2, 1], "electron_barrier_with_HSE06_edges_eV": 1.83, "ceramic_HSE06_gap_on_its_mesh_eV": 6.36, "barrier_range_over_the_middle_atoms_eV": 1.04, "barrier_definition": "The bulk's HSE06 conduction edge, lined up on the electrostatic potential at the slab's middle atoms, less the slab's r²SCAN+rVV10 Fermi level. The range is the span of those atoms' line-ups. That span is between single sites of a thin, relaxed slab, and isn't the mean's error. In 173 test designs the innermost atoms alone moved the mean by at most about 0.25 eV.", "bulk_HSE06_and_r2SCAN_edges_seconds_on_16_CPUs": 11, "crystals": ["TiAl is indexed in P4/mmm, with a = 2.806 Å, c = 4.057 Å, as DFT relaxed it. It started from the Materials Project's entry mp-1953, which PET-MAD relaxed first."], "structure_relaxed_by_PET_MAD": {"cell_angstrom": [[-6.285, 3.569, 0.0], [-6.285, -10.706, 0.0], [0.0, 0.0, 27.686]], "elements": ["O", "O", "O", "O", "O", "O", "O", "O", "Hf", "Hf", "Hf", "Hf", "Hf", "Hf", "Hf", "Hf", "O", "O", "O", "O", "O", "O", "O", "O", "O", "O", "O", "O", "O", "O", "O", "O", "Hf", "Hf", "Hf", "Hf", "Hf", "Hf", "Hf", "Hf", "O", "O", "O", "O", "O", "O", "O", "O", "O", "O", "O", "O", "O", "O", "O", "O", "Hf", "Hf", "Hf", "Hf", "Hf", "Hf", "Hf", "Hf", "O", "O", "O", "O", "O", "O", "O", "O", "Ti", "Ti", "Ti", "Ti", "Ti", "Ti", "Ti", "Al", "Al", "Al", "Al", "Al", "Al", "Al", "Ti", "Ti", "Ti", "Ti", "Ti", "Ti", "Ti", "Al", "Al", "Al", "Al", "Al", "Al", "Al", "Ti", "Ti", "Ti", "Ti", "Ti", "Ti", "Ti", "Al", "Al", "Al", "Al", "Al", "Al", "Al", "Ti", "Ti", "Ti", "Ti", "Ti", "Ti", "Ti", "Al", "Al", "Al", "Al", "Al", "Al", "Al"], "positions_angstrom": [[-7.322, -5.54, 5.5], [-7.322, -1.971, 5.5], [-7.322, -9.108, 5.5], [-7.322, 1.598, 5.5], [-10.786, -7.182, 5.749], [-4.501, -7.182, 5.749], [-4.501, -0.045, 5.749], [-4.501, -3.613, 5.749], [-8.534, -7.074, 6.448], [-8.534, -3.506, 6.448], [-2.248, 0.063, 6.448], [-2.248, -3.506, 6.448], [-5.469, -8.986, 6.359], [-5.469, -5.418, 6.359], [-5.469, 1.719, 6.359], [-5.469, -1.849, 6.359], [-9.366, -5.347, 7.045], [-9.366, -1.778, 7.045], [-9.366, -8.916, 7.045], [-3.081, -1.778, 7.045], [-6.664, -7.262, 7.266], [-6.664, -3.693, 7.266], [-0.379, -0.125, 7.266], [-6.664, -0.125, 7.266], [-11.522, -5.47, 8.417], [-5.237, -5.47, 8.417], [-5.237, 1.667, 8.417], [-5.237, -1.901, 8.417], [-8.788, -7.137, 8.719], [-8.788, -3.569, 8.719], [-2.503, -0.0, 8.719], [-2.503, -3.569, 8.719], [-6.492, -7.137, 9.303], [-6.492, -3.569, 9.303], [-0.207, 0.0, 9.303], [-6.492, -0.0, 9.303], [-9.635, -5.353, 9.303], [-3.35, -5.353, 9.303], [-3.35, 1.784, 9.303], [-3.35, -1.784, 9.303], [-7.279, -5.386, 9.996], [-7.387, -1.817, 9.93], [-7.389, -8.927, 9.994], [-1.054, -1.74, 10.029], [-10.965, -7.301, 10.155], [-4.586, -7.25, 10.29], [-4.681, -0.185, 10.271], [-4.588, -3.605, 10.066], [-9.272, -5.988, 11.326], [-9.464, -1.458, 11.488], [-3.311, 1.661, 11.373], [-3.206, -1.897, 11.495], [-6.686, -7.283, 11.938], [-6.53, -3.586, 11.546], [-0.278, 0.145, 11.863], [-6.909, -0.023, 11.727], [-10.706, -7.18, 12.223], [-4.501, -7.075, 12.397], [-4.489, -0.07, 12.332], [-4.52, -3.529, 12.129], [-7.519, -5.303, 12.213], [-7.573, -1.93, 12.179], [-7.779, -8.964, 12.232], [-1.237, -1.718, 12.242], [-4.555, -8.931, 13.4], [-5.398, -5.299, 12.857], [-5.39, 1.708, 12.876], [-5.48, -1.823, 12.923], [-9.082, -7.752, 13.51], [-8.782, -3.692, 12.385], [-2.54, 0.028, 13.229], [-2.135, -2.628, 13.917], [-14.444, -8.111, 15.201], [-10.711, -4.194, 15.291], [-15.225, -5.594, 15.1], [-13.49, -10.673, 15.294], [-11.547, -1.605, 14.875], [-9.798, -6.637, 15.139], [-12.415, 1.121, 14.982], [-9.863, 0.43, 15.115], [-12.578, -6.165, 15.219], [-17.076, -7.544, 15.47], [-8.894, -2.143, 15.062], [-13.337, -3.576, 15.259], [-11.7, -8.661, 15.022], [-7.932, -4.605, 15.224], [-11.035, 1.48, 17.521], [-13.75, -5.119, 17.541], [-11.998, -10.216, 17.633], [-10.1, -1.079, 17.459], [-14.656, -2.599, 17.553], [-12.88, -7.678, 17.562], [-9.23, -3.631, 17.539], [-14.652, -9.709, 17.534], [-11.057, -5.667, 17.529], [-15.547, -7.139, 17.556], [-7.435, -1.605, 17.492], [-11.934, -3.081, 17.51], [-10.18, -8.203, 17.461], [-12.799, -0.565, 17.433], [-15.834, -8.716, 19.878], [-12.243, -4.638, 19.878], [-16.732, -6.167, 19.878], [-8.651, -0.56, 19.878], [-13.14, -2.089, 19.878], [-11.345, -7.187, 19.878], [-7.753, -3.109, 19.878], [-13.141, -9.226, 19.878], [-9.549, -5.148, 19.878], [-14.038, -6.677, 19.878], [-5.957, -1.07, 19.878], [-10.447, -2.599, 19.878], [-14.936, -4.128, 19.878], [-11.345, -0.05, 19.878], [-14.381, -8.222, 22.186], [-10.79, -4.143, 22.186], [-15.279, -5.672, 22.186], [-13.484, -10.77, 22.186], [-11.688, -1.594, 22.186], [-9.892, -6.692, 22.186], [-12.586, 0.955, 22.186], [-9.892, 0.445, 22.186], [-12.586, -6.182, 22.186], [-17.075, -7.712, 22.186], [-8.994, -2.104, 22.186], [-13.484, -3.633, 22.186], [-11.688, -8.731, 22.186], [-8.096, -4.653, 22.186]]}, "structure_relaxed_by_DFT": {"cell_angstrom": [[-6.285, 3.569, 0.0], [-6.285, -10.706, 0.0], [0.0, 0.0, 27.686]], "elements": ["O", "O", "O", "O", "O", "O", "O", "O", "Hf", "Hf", "Hf", "Hf", "Hf", "Hf", "Hf", "Hf", "O", "O", "O", "O", "O", "O", "O", "O", "O", "O", "O", "O", "O", "O", "O", "O", "Hf", "Hf", "Hf", "Hf", "Hf", "Hf", "Hf", "Hf", "O", "O", "O", "O", "O", "O", "O", "O", "O", "O", "O", "O", "O", "O", "O", "O", "Hf", "Hf", "Hf", "Hf", "Hf", "Hf", "Hf", "Hf", "O", "O", "O", "O", "O", "O", "O", "O", "Ti", "Ti", "Ti", "Ti", "Ti", "Ti", "Ti", "Al", "Al", "Al", "Al", "Al", "Al", "Al", "Ti", "Ti", "Ti", "Ti", "Ti", "Ti", "Ti", "Al", "Al", "Al", "Al", "Al", "Al", "Al", "Ti", "Ti", "Ti", "Ti", "Ti", "Ti", "Ti", "Al", "Al", "Al", "Al", "Al", "Al", "Al", "Ti", "Ti", "Ti", "Ti", "Ti", "Ti", "Ti", "Al", "Al", "Al", "Al", "Al", "Al", "Al"], "positions_angstrom": [[-7.322, -5.54, 5.5], [-7.322, -1.971, 5.5], [-7.322, -9.108, 5.5], [-7.322, 1.598, 5.5], [-10.786, -7.182, 5.749], [-4.501, -7.182, 5.749], [-4.501, -0.045, 5.749], [-4.501, -3.613, 5.749], [-8.534, -7.074, 6.448], [-8.534, -3.506, 6.448], [-2.248, 0.063, 6.448], [-2.248, -3.506, 6.448], [-5.469, -8.986, 6.359], [-5.469, -5.418, 6.359], [-5.469, 1.719, 6.359], [-5.469, -1.849, 6.359], [-9.366, -5.347, 7.045], [-9.366, -1.778, 7.045], [-9.366, -8.916, 7.045], [-3.081, -1.778, 7.045], [-6.664, -7.262, 7.266], [-6.664, -3.693, 7.266], [-0.379, -0.125, 7.266], [-6.664, -0.125, 7.266], [-11.522, -5.47, 8.417], [-5.237, -5.47, 8.417], [-5.237, 1.667, 8.417], [-5.237, -1.901, 8.417], [-8.788, -7.137, 8.719], [-8.788, -3.569, 8.719], [-2.503, 0.0, 8.719], [-2.503, -3.569, 8.719], [-6.492, -7.137, 9.303], [-6.492, -3.569, 9.303], [-0.207, 0.0, 9.303], [-6.492, 0.0, 9.303], [-9.635, -5.353, 9.303], [-3.35, -5.353, 9.303], [-3.35, 1.784, 9.303], [-3.35, -1.784, 9.303], [-7.314, -5.378, 9.923], [-7.416, -1.837, 9.846], [-7.383, -8.918, 9.899], [-1.08, -1.731, 9.943], [-10.948, -7.322, 10.121], [-4.59, -7.281, 10.249], [-4.695, -0.184, 10.268], [-4.585, -3.566, 10.039], [-9.267, -6.038, 11.298], [-9.56, -1.527, 11.426], [-3.212, 1.624, 11.34], [-3.209, -1.878, 11.495], [-6.677, -7.256, 11.816], [-6.555, -3.593, 11.486], [-0.281, 0.159, 11.719], [-7.178, -0.049, 11.556], [-10.718, -7.22, 12.192], [-4.514, -7.047, 12.368], [-4.345, -0.088, 12.374], [-4.565, -3.506, 12.103], [-7.538, -5.292, 12.209], [-7.636, -1.943, 12.148], [-7.712, -8.947, 12.23], [-1.192, -1.74, 12.172], [-4.59, -8.926, 13.328], [-5.422, -5.271, 12.8], [-5.424, 1.62, 12.531], [-5.551, -1.758, 12.758], [-9.086, -7.739, 13.435], [-8.811, -3.721, 12.25], [-2.44, 0.044, 13.208], [-1.993, -2.506, 13.941], [-14.341, -7.957, 15.144], [-10.611, -4.088, 15.244], [-15.114, -5.477, 15.054], [-13.372, -10.564, 15.281], [-11.465, -1.519, 14.796], [-9.669, -6.539, 15.026], [-12.317, 1.244, 14.842], [-9.777, 0.525, 15.012], [-12.461, -6.064, 15.137], [-17.012, -7.412, 15.394], [-8.804, -2.037, 15.018], [-13.224, -3.478, 15.245], [-11.605, -8.517, 15.272], [-7.853, -4.506, 15.142], [-10.948, 1.568, 17.448], [-13.655, -5.044, 17.492], [-11.93, -10.138, 17.63], [-10.004, -0.988, 17.374], [-14.569, -2.521, 17.514], [-12.84, -7.598, 17.57], [-9.141, -3.559, 17.501], [-14.584, -9.626, 17.486], [-10.968, -5.596, 17.455], [-15.49, -7.049, 17.493], [-7.346, -1.534, 17.414], [-11.833, -3.0, 17.477], [-10.095, -8.109, 17.442], [-12.714, -0.487, 17.375], [-15.749, -8.638, 19.823], [-12.157, -4.56, 19.823], [-16.646, -6.089, 19.823], [-8.565, -0.482, 19.823], [-13.055, -2.011, 19.823], [-11.259, -7.109, 19.823], [-7.668, -3.031, 19.823], [-13.055, -9.148, 19.823], [-9.463, -5.07, 19.823], [-13.953, -6.599, 19.823], [-5.872, -0.992, 19.823], [-10.361, -2.521, 19.823], [-14.851, -4.05, 19.823], [-11.259, 0.028, 19.823], [-14.296, -8.143, 22.131], [-10.704, -4.065, 22.131], [-15.194, -5.594, 22.131], [-13.398, -10.692, 22.131], [-11.602, -1.516, 22.131], [-9.806, -6.614, 22.131], [-12.5, 1.033, 22.131], [-9.806, 0.523, 22.131], [-12.5, -6.104, 22.131], [-16.99, -7.634, 22.131], [-8.908, -2.026, 22.131], [-13.398, -3.555, 22.131], [-11.602, -8.653, 22.131], [-8.01, -4.575, 22.131]]}, "notes_on_the_results": {"warnings": ["The ceramic's highest atom, from which the height is taken, is one O that stands 0.84 Å higher than the top of the bare face. It needn't have risen alone."]}, "run_times": ["search of a film's placings with PET-MAD (128 atoms): 186 s on 16 vCPUs (AMD EPYC).", "r²SCAN+rVV10 relaxation of a slab, 6 runs (56 to 128 atoms): 36 to 1,097 s each on 16 vCPUs (AMD EPYC, Intel Xeon).", "r²SCAN+rVV10 levels of a slab (128 atoms): 137 s on 16 vCPUs (Intel Xeon)."]}